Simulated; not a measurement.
{"material": "amorphous SiO₂/largely crystalline HfO₂ with an oxide layer of 75% Tc and 25% Ge", "family": "dipole layers between amorphous silica and largely crystalline hafnia", "design": {"dopant": "Ge", "codopant": "Tc", "share": 75}, "added_cations_1e14_per_cm2": {"Ge": 1.81, "Tc": 5.44}, "method": "Learned potentials made this structure. NEP89 quenched the two films, and PET-MAD relaxed them, and then, with every mass set to 25 u, melted the middle of the stack at 5000 K, held it at 3200 K for 4.5 ps, cooled it to 1400 K in 9 ps and then to 100 K, and relaxed it. r²SCAN at 500 eV (PAW, Γ point, dipole correction) then relaxed it for up to 12 steps, towards 0.12 eV/Å. Atoms tagged 0 stayed where the potentials put them, and those tagged 2 moved as one body. The undoped stacks' and crystalline oxides' values were calculated beforehand in the DFT code, with the same PAW files. A threshold shift is the vacuum step of a blank, which is the same stack with a layer of HfO₂, less this stack's. In trials with Tc alone, no chain of bonds joined the silica to the hafnia in 8 of 11 cells. The shift of such a cell is that of two separate faces with the oxide between them, and not of a bonded gate stack.", "check_against_measurements": "This method missed its check: for six elements, differences between mean shifts were 0.32 V off, where 0.25 was allowed and predicting no change gives 0.44. That supports a large change's direction, and not its size. The other quantities are unchecked. No measured shift was compared for Ge. No measured shift was compared for Tc.", "limits": "There is no silicon channel, gate metal or fixed charge, and the layer was put at the interface by hand. The potentials have no explicit long-range electrostatics. PET-MAD's energies favour large dipoles more than r²SCAN's do, so it probably exaggerates differences between layers. The slab's free faces can set its gap. The melt's height is fixed by an assumed volume for each oxide, which the added thickness mostly repeats.", "note": "This is one small glass. Its step scatters from glass to glass by 0.6 to 1.2 V, depending on the layer, so only the mean of many is a prediction. A state's shares are as the DFT code divides it among the atoms, and another division would give other shares.", "zero_of_the_shifts": "The blank only adds HfO₂ to HfO₂, which should shift nothing, yet its vacuum step lies 0.26 ± 0.05 V from that of the stack with no layer, for an unknown cause. So the zero of these shifts is unsure by about that much, and those from the blank were mostly more negative than the measured ones.", "left_out_of_the_mean_because": "the gap was under 0.2 eV", "r2SCAN": {"vacuum_step_hafnia_less_silica_eV": -0.951, "slab_gap_eV": 0.109, "highest_filled_state_shares": {"O": 0.38, "Si": 0.0, "Hf": 0.03, "Tc": 0.57, "Ge": 0.02}, "lowest_empty_state_shares": {"O": 0.42, "Si": 0.0, "Hf": 0.03, "Tc": 0.54, "Ge": 0.01}, "threshold_shift_V": -0.977, "largest_force_left_eV_per_angstrom": 0.27, "dopants": {"Ge": {"effective_coordination_number": 3.98, "oxygen_bond_angstrom": 1.757, "share_of_its_oxygens_on_Si": 0.38, "share_of_its_oxygens_on_Hf": 0.38}, "Tc": {"effective_coordination_number": 4.24, "oxygen_bond_angstrom": 1.759, "share_of_its_oxygens_on_Si": 0.08, "share_of_its_oxygens_on_Hf": 0.5}}, "Si_O_Si_bridges": 45, "oxygens_on_one_Si": 6, "O_O_bonds": 1}, "structure_from_the_learned_potentials": {"cell_angstrom": [10.5, 10.5, 31.0], "elements": "O O O O Si O O Si Si Si O O Si O O O O Si Si O O O O O Si Si O Si O O O O O Si Si Si O Si Si Si Si O O O O O O Si O O O O O O O O O O Si Si Si O O Si O O Si O O O Si O O O O O Hf O O Hf O O O O Hf O O O O O O O Hf O Hf O Hf O O Hf O O Hf Hf Hf Hf O Hf Hf O O Hf O O Hf O O O O O O Hf Hf O Hf O O O O O Hf Hf Hf O O Hf O Hf O O Hf O O O Tc O O O O O O Tc O O Ge O O O O O O O O O O O Tc Tc O O O Tc O Ge O O Tc", "tags": "101101000001100010010001011001010111111110001101100101011110111010010001211112222122122111112211122211121112211212122121211121121212222212211222111111111111111111111111111111111", "positions_angstrom": [[2.192, 5.627, 10.092], [8.428, 9.501, 7.157], [1.161, 2.459, 9.44], [0.676, 6.32, 12.414], [6.46, 1.243, 5.68], [6.885, 6.407, 11.082], [7.334, 5.438, 5.397], [0.918, 10.482, 6.194], [5.293, 10.36, 7.925], [8.407, 6.592, 5.856], [3.147, 2.494, 5.763], [8.856, 5.05, 12.275], [6.466, 7.918, 10.698], [2.041, 4.934, 5.734], [6.105, 4.55, 7.647], [6.341, 0.931, 7.273], [5.006, 10.464, 9.501], [0.314, 2.493, 8.007], [7.405, 8.448, 7.852], [2.476, 9.563, 9.606], [0.814, 1.424, 6.917], [8.409, 8.034, 5.025], [5.873, 8.886, 7.464], [4.683, 5.223, 9.893], [0.693, 5.272, 6.601], [3.962, 9.53, 10.326], [5.745, 2.049, 11.792], [3.574, 0.929, 5.808], [9.287, 2.164, 8.4], [5.33, 2.699, 9.302], [3.861, 0.274, 7.284], [8.328, 4.478, 18.758], [2.281, 0.068, 5.296], [0.926, 9.357, 9.034], [1.966, 7.222, 12.835], [10.354, 5.109, 11.669], [6.284, 4.58, 12.872], [0.906, 6.323, 9.402], [9.113, 1.138, 9.676], [7.339, 4.963, 11.687], [2.365, 10.38, 12.622], [7.872, 6.982, 7.348], [10.147, 10.115, 5.246], [5.003, 0.852, 5.01], [4.86, 8.134, 10.375], [0.594, 7.893, 9.646], [0.218, 3.897, 7.266], [6.504, 2.36, 10.388], [1.573, 1.062, 11.767], [9.927, 5.966, 5.83], [1.153, 6.205, 7.829], [3.305, 6.699, 12.053], [7.592, 0.254, 5.02], [3.759, 10.111, 11.815], [3.555, 4.084, 7.774], [7.498, 1.127, 9.945], [3.636, 4.099, 11.962], [7.323, 3.772, 10.57], [0.736, 2.261, 11.041], [6.264, 4.364, 6.015], [3.497, 5.425, 11.013], [10.16, 10.347, 9.467], [10.183, 5.499, 10.086], [4.898, 4.13, 8.688], [9.682, 1.802, 11.039], [6.743, 2.852, 5.566], [3.355, 4.049, 6.148], [0.701, 3.708, 11.813], [0.94, 9.397, 7.398], [4.732, 4.597, 5.46], [8.635, 9.6, 5.547], [7.408, 8.423, 9.471], [4.592, 9.58, 24.174], [0.693, 0.84, 21.982], [5.769, 8.142, 14.548], [3.182, 4.36, 22.29], [9.477, 4.221, 20.605], [7.361, 0.833, 25.934], [2.063, 9.578, 23.968], [0.821, 2.58, 25.556], [7.361, 7.836, 25.946], [3.35, 9.561, 20.457], [7.361, 4.328, 25.94], [4.918, 4.334, 25.983], [4.234, 1.057, 20.41], [4.918, 7.828, 25.985], [4.596, 2.582, 24.169], [9.109, 0.62, 15.913], [5.793, 0.641, 21.836], [8.39, 4.22, 22.332], [0.149, 5.33, 15.729], [8.339, 2.519, 20.455], [6.066, 2.58, 25.563], [9.84, 9.579, 24.177], [4.513, 4.376, 20.582], [4.569, 0.115, 15.956], [6.949, 2.484, 21.886], [4.919, 0.832, 25.985], [7.312, 6.088, 23.985], [6.065, 9.58, 25.566], [0.693, 7.77, 22.133], [3.197, 7.813, 22.338], [1.818, 9.586, 21.858], [0.816, 6.08, 25.559], [1.748, 2.666, 21.814], [3.234, 1.788, 15.43], [5.61, 0.461, 18.883], [3.478, 7.83, 24.454], [6.06, 6.081, 25.566], [5.338, 4.374, 18.501], [3.328, 0.697, 18.113], [8.725, 7.832, 24.467], [0.608, 4.47, 21.934], [7.311, 9.582, 23.981], [6.98, 6.074, 21.928], [4.595, 6.082, 24.166], [10.173, 4.334, 25.987], [0.42, 6.369, 20.1], [2.114, 7.833, 25.932], [3.157, 0.926, 22.246], [9.841, 6.084, 24.173], [1.848, 6.075, 21.852], [7.058, 9.602, 21.85], [8.037, 10.311, 20.054], [3.481, 4.331, 24.451], [8.876, 8.026, 19.0], [5.555, 2.625, 20.41], [2.068, 2.583, 23.968], [8.604, 8.103, 22.109], [2.114, 4.327, 25.925], [4.474, 7.753, 20.714], [3.483, 0.83, 24.451], [8.729, 4.332, 24.466], [10.174, 0.832, 25.986], [9.844, 2.584, 24.173], [0.82, 9.578, 25.558], [4.152, 8.583, 18.022], [8.731, 0.831, 24.463], [2.114, 0.828, 25.922], [6.217, 8.694, 20.031], [9.72, 0.932, 20.556], [2.065, 6.087, 23.972], [10.172, 7.828, 25.99], [7.316, 2.586, 23.979], [6.899, 4.552, 17.714], [2.229, 6.794, 14.425], [8.42, 0.769, 22.334], [5.891, 4.333, 22.133], [2.358, 5.981, 17.153], [6.91, 6.039, 16.927], [0.638, 9.428, 16.552], [9.844, 7.678, 20.644], [1.198, 1.648, 16.13], [7.014, 3.337, 16.559], [5.036, 3.336, 12.764], [6.84, 8.888, 11.952], [3.633, 1.946, 17.449], [10.172, 0.752, 18.464], [0.317, 2.667, 20.279], [4.544, 2.684, 14.27], [2.589, 0.466, 14.088], [3.194, 6.13, 20.341], [8.482, 8.528, 14.297], [8.609, 6.122, 20.756], [2.471, 3.924, 15.336], [5.888, 7.852, 22.275], [6.966, 9.053, 13.789], [4.944, 9.997, 17.543], [6.774, 0.168, 14.193], [5.685, 6.098, 20.378], [3.064, 2.728, 20.287], [1.808, 5.498, 15.654], [0.144, 9.422, 20.475], [7.503, 9.104, 18.883], [6.751, 9.342, 17.318], [1.718, 8.831, 12.704], [0.041, 0.483, 16.767]]}, "structure_after_r2SCAN": {"cell_angstrom": [10.5, 10.5, 31.0], "elements": "O O O O Si O O Si Si Si O O Si O O O O Si Si O O O O O Si Si O Si O O O O O Si Si Si O Si Si Si Si O O O O O O Si O O O O O O O O O O Si Si Si O O Si O O Si O O O Si O O O O O Hf O O Hf O O O O Hf O O O O O O O Hf O Hf O Hf O O Hf O O Hf Hf Hf Hf O Hf Hf O O Hf O O Hf O O O O O O Hf Hf O Hf O O O O O Hf Hf Hf O O Hf O Hf O O Hf O O O Tc O O O O O O Tc O O Ge O O O O O O O O O O O Tc Tc O O O Tc O Ge O O Tc", "tags": "101101000001100010010001011001010111111110001101100101011110111010010001211112222122122111112211122211121112211212122121211121121212222212211222111111111111111111111111111111111", "positions_angstrom": [[2.199, 5.686, 10.08], [8.428, 9.501, 7.157], [1.165, 2.492, 9.423], [0.693, 6.328, 12.404], [6.46, 1.243, 5.68], [6.926, 6.427, 11.034], [7.334, 5.438, 5.397], [0.918, 10.482, 6.194], [5.293, 10.36, 7.925], [8.407, 6.592, 5.856], [3.147, 2.494, 5.763], [8.866, 5.059, 12.265], [6.482, 7.934, 10.685], [2.041, 4.934, 5.734], [6.105, 4.55, 7.647], [6.341, 0.931, 7.273], [5.008, 10.469, 9.498], [0.314, 2.493, 8.007], [7.405, 8.448, 7.852], [2.479, 9.536, 9.598], [0.814, 1.424, 6.917], [8.409, 8.034, 5.025], [5.873, 8.886, 7.464], [4.689, 5.25, 9.868], [0.693, 5.272, 6.601], [3.967, 9.524, 10.313], [5.751, 2.083, 11.789], [3.574, 0.929, 5.808], [9.287, 2.164, 8.4], [5.327, 2.703, 9.306], [3.861, 0.274, 7.284], [8.149, 5.072, 18.41], [2.281, 0.068, 5.296], [0.921, 9.361, 9.033], [1.964, 7.271, 12.792], [10.363, 5.118, 11.665], [6.272, 4.636, 12.811], [0.896, 6.34, 9.395], [9.11, 1.145, 9.678], [7.358, 4.986, 11.654], [2.35, 10.404, 12.561], [7.872, 6.982, 7.348], [10.147, 10.115, 5.246], [5.003, 0.852, 5.01], [4.874, 8.133, 10.362], [0.559, 7.902, 9.634], [0.218, 3.897, 7.266], [6.513, 2.376, 10.385], [1.586, 1.069, 11.674], [9.927, 5.966, 5.83], [1.153, 6.205, 7.829], [3.314, 6.724, 12.049], [7.592, 0.254, 5.02], [3.766, 10.112, 11.799], [3.555, 4.084, 7.774], [7.498, 1.136, 9.948], [3.626, 4.12, 11.902], [7.337, 3.787, 10.547], [0.74, 2.286, 11.017], [6.264, 4.364, 6.015], [3.503, 5.463, 10.988], [10.165, 10.359, 9.468], [10.193, 5.494, 10.08], [4.898, 4.13, 8.688], [9.687, 1.829, 11.026], [6.743, 2.852, 5.566], [3.355, 4.049, 6.148], [0.713, 3.721, 11.808], [0.94, 9.397, 7.398], [4.732, 4.597, 5.46], [8.635, 9.6, 5.547], [7.425, 8.458, 9.467], [4.396, 10.206, 23.844], [0.512, 1.446, 21.646], [5.316, 8.317, 14.358], [3.009, 4.976, 21.964], [9.358, 4.887, 20.297], [7.165, 1.459, 25.604], [1.867, 10.204, 23.638], [0.625, 3.206, 25.226], [7.164, 8.462, 25.615], [3.192, 10.182, 20.205], [7.164, 4.955, 25.61], [4.721, 4.96, 25.652], [4.042, 1.682, 20.089], [4.721, 8.454, 25.655], [4.4, 3.208, 23.839], [9.08, 0.572, 15.619], [5.629, 1.247, 21.492], [8.22, 4.9, 21.985], [0.04, 5.486, 15.585], [8.186, 3.16, 20.141], [5.87, 3.207, 25.232], [9.643, 10.205, 23.847], [4.348, 4.984, 20.274], [4.339, 0.362, 15.901], [6.782, 3.118, 21.549], [4.723, 1.458, 25.655], [7.116, 6.715, 23.654], [5.868, 10.206, 25.236], [0.482, 8.365, 21.828], [2.986, 8.4, 21.986], [1.649, 10.196, 21.539], [0.619, 6.707, 25.228], [1.567, 3.274, 21.491], [3.085, 1.955, 15.283], [5.491, 1.09, 18.6], [3.282, 8.456, 24.123], [5.864, 6.707, 25.236], [5.202, 4.947, 18.154], [3.143, 1.082, 18.038], [8.529, 8.458, 24.137], [0.433, 5.034, 21.696], [7.114, 10.208, 23.65], [6.783, 6.735, 21.6], [4.399, 6.708, 23.836], [9.977, 4.96, 25.657], [0.205, 6.815, 19.895], [1.918, 8.46, 25.602], [2.97, 1.553, 21.924], [9.645, 6.71, 23.842], [1.675, 6.66, 21.518], [6.869, 10.216, 21.523], [7.914, 10.866, 19.738], [3.285, 4.958, 24.12], [8.95, 8.649, 18.608], [5.378, 3.239, 20.094], [1.871, 3.209, 23.638], [8.375, 8.646, 21.866], [1.918, 4.953, 25.595], [4.281, 8.348, 20.318], [3.286, 1.457, 24.121], [8.532, 4.958, 24.135], [9.978, 1.458, 25.655], [9.647, 3.21, 23.843], [0.623, 10.204, 25.228], [4.075, 8.936, 18.052], [8.535, 1.458, 24.132], [1.918, 1.454, 25.592], [6.146, 9.233, 19.687], [9.536, 1.571, 20.241], [1.868, 6.713, 23.642], [9.976, 8.455, 25.659], [7.12, 3.212, 23.649], [6.725, 5.45, 17.442], [2.195, 6.964, 14.415], [8.24, 1.388, 22.002], [5.722, 4.964, 21.813], [2.17, 6.143, 17.126], [6.682, 7.124, 17.176], [0.752, 9.799, 16.676], [9.665, 8.277, 20.385], [0.997, 1.946, 15.782], [6.876, 4.677, 15.96], [5.034, 3.394, 12.717], [6.838, 8.895, 11.955], [3.334, 2.294, 17.284], [9.954, 1.345, 18.137], [0.149, 3.295, 19.947], [4.481, 2.808, 14.216], [2.508, 0.524, 14.012], [3.015, 6.718, 20.006], [8.06, 8.458, 14.513], [8.382, 6.793, 20.358], [2.421, 4.145, 15.227], [5.666, 8.492, 21.926], [6.692, 9.11, 13.788], [4.858, 10.372, 17.502], [6.589, 0.246, 14.126], [5.511, 6.694, 20.04], [2.884, 3.35, 19.966], [1.696, 5.664, 15.604], [-0.009, 9.999, 20.146], [7.481, 9.596, 18.581], [6.631, 9.89, 17.049], [1.686, 8.865, 12.608], [-0.049, 0.765, 16.56]]}, "run_times": ["melt and quench of 2 cells with the learned potential PET-MAD, 64 runs (177 atoms): 2,318 to 9,558 s each on 4 vCPUs (AMD EPYC, Intel Xeon).", "r²SCAN relaxation, 124 runs (177 atoms): 171 to 2,116 s each on 16 vCPUs (AMD EPYC, Intel Xeon).", "HSE06 single point, 3 runs (177 atoms): 938 to 993 s each on 16 vCPUs (AMD EPYC)."]}